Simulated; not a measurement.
{"formula": "HfAs8O18", "space_group": "C2/c", "property": "spin–orbit splittings at the band edges", "method": {"name": "r²SCAN with spin–orbit coupling", "program": "dft", "known_error": "In our tests on 11 semiconductors with no atom heavier than tellurium, r²SCAN's split-off energies were typically 5% under the measured ones (in Carrier and Wei, arXiv:cond-mat/0403409), while its gaps are usually too narrow, and its spin splittings have had only one test against measurement (Sakano et al., arXiv:1205.3005)."}, "notes": ["The bands, and so the gap, were made self-consistent with spin–orbit coupling, with no atom moved.", "The crystal has an inversion, which with time reversal keeps every level twofold, so no band's spins are split.", "Coordinates of k are in the reciprocal axes of the conventional cell.", "The remaining notes are on the crystal's structure and ground state.", "The gap in r²SCAN is typically 20 to 30% too narrow, by our tests."], "structure": {"cell": {"a": 17.928, "b": 4.88, "c": 17.132, "beta": 98.29}, "sites": [["Hf", "4e", 0, 0.2089, 0.25], ["As", "8f", 0.0029, 0.284, 0.6007], ["As", "8f", 0.125, 0.3014, 0.4823], ["As", "8f", 0.1425, 0.2919, 0.7741], ["As", "8f", 0.1953, 0.3327, 0.1364], ["O", "8f", 0.0355, 0.0245, 0.8559], ["O", "8f", 0.0458, 0.4593, 0.1542], ["O", "8f", 0.0672, 0.1385, 0.5476], ["O", "8f", 0.0687, 0.3878, 0.9718], ["O", "8f", 0.0898, 0.4639, 0.3072], ["O", "8f", 0.0984, 0.0259, 0.7276], ["O", "8f", 0.1955, 0.4354, 0.5558], ["O", "8f", 0.2021, 0.1931, 0.8572], ["O", "8f", 0.206, 0.4108, 0.7153]], "relaxed_in": "r²SCAN", "starting_structure": "a guess, made by putting other elements into another crystal's structure, and relaxing or resizing it with learned potentials"}, "values": {"r²SCAN_gap_without_the_coupling_eV": 4.11, "r²SCAN_gap_with_the_coupling_eV": 4.11, "valence_top_at": "Γ", "conduction_bottom_at": "near k = (0, 0.5, 0)", "valence_spin_splitting_meV": 0, "valence_spin_splitting_coefficient_α_eV_Å": 0, "conduction_spin_splitting_meV": 0, "conduction_spin_splitting_coefficient_α_eV_Å": 0}, "ground_state": {"method": "r²SCAN", "program": "dft", "energy_above_hull_meV_per_atom": 0, "magnetic_order": "none"}, "notes_on_the_results": {"notes": ["Without the coupling, neither edge is a threefold level that lies clear of the other bands, so no split-off energy is given."]}, "run_times": {"this_property": ["r²SCAN+SOC single point with band energies (54 atoms, 15 k-points, with a search for the band edges over many further k-points): 1.8 min on 16 vCPUs (Intel Xeon)."]}}